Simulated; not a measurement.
{"reaction": "ZrF3Cl → ZrF2Cl + F", "what": "Loss of F from chlorotrifluorozirconium as a radical, in the gas", "about": "Each species is calculated as one uncharged molecule in vacuum, in its lowest form found, whatever its form in a real solid, liquid or vapour. Molecules are chosen to fill series, and some have never been made.", "series": ["Loss of F from MF3Cl as a radical, in the gas", "Loss of X from ZrClX3 as a radical, in the gas", "Loss of F from ZrF3Z as a radical, in the gas", "Loss of F from ZrFₙCl₄₋ₙ as a radical, in the gas"], "method": {"program": "The DFT code, in Gaussian basis sets, with all electrons and scalar relativity (X2C).", "structures": "Shapes, conformers and spins were searched with the learned potential OrbMol-v2. The lowest few of each spin were then relaxed in PBE0-D3(BJ), which also gave the harmonic vibrations. That used x2c-TZVPPall on C and H, and the energies' basis on other atoms.", "energies": "Single points on those structures, each with a search for lower electronic states, in x2c-TZVPPall (quadruple zeta from K on) with added diffuse functions, and with no counterpoise correction. Open shells are unrestricted, and so is a singlet where that lowers it. Each species has the spin that is lowest in ωB97M-V, which is the main method. ωB97M(2) is a double hybrid. Its second-order term can fail badly for a partly filled d shell, above all in the first row.", "CCSD(T)": "On restricted Hartree–Fock orbitals, in x2c-TZVPPall, plus MP2's change on going to x2c-QZVPPall with added diffuse functions. Hf to Hg instead have cc-pwCVTZ-PP and cc-pwCVQZ-PP, with core potentials. The valence is correlated, with any shells just under it, and the rest is frozen. It isn't extrapolated to a complete basis.", "thermal_terms": "An ideal gas at 1 bar, of rigid rotors with PBE0-D3(BJ)'s unscaled harmonic vibrations. The entropy of modes under about 100 cm⁻¹ is damped by Grimme's formula. Only one conformer counts, so entropies and free energies of floppy molecules are rough. All the methods share these terms, and the spin–orbit shift.", "charges_and_bond_orders": "Intrinsic charges and spin populations come from the DFT code's own form of intrinsic atomic orbitals, and bond orders are Wiberg–Mayer indices in similar orbitals.", "spin_orbit_coupling": "Its shift is that of self-consistent two-component PBE0, in a triple-zeta basis with spin–orbit core potentials on heavy atoms. A light degenerate radical has its first-order lowering instead, and a free F, Cl or Br atom has its hydride's shift plus that lowering (an atom's from the DFT code's built-in PBE atom)."}, "check_against_measurements": "This reaction counts as unchecked, as the check had too few cases like it. On 30 measured transition metals' bond enthalpies (nearly all to F, Cl or methyl, and none of them to Zr or Hf), ωB97M-V is off by a mean of 18 kJ/mol (4.8%), and passes the marks that were set beforehand.", "check_of_the_search": "Of 139 random reactions that were searched again, with 2.5 times the effort and other random starts, 0 of 263 species and 2 of 32 saddles came out over 4 kJ/mol lower. The largest fall in a barrier was 41 kJ/mol (13%). The reaction enthalpies moved by a mean of 0.1 kJ/mol (0.04%). That leaves out 1 whose repeat hadn't ended.", "products_less_reactants": {"enthalpy_at_298_K_kJ_per_mol": {"ωB97M-V": 643.6, "PBE0-D3(BJ)": 631.2, "r²SCAN-D4": 645.0, "ωB97M(2)": 641.2, "CCSD(T)": 641.9}, "agreement": "The 5 values agree on its sign. They span 14 kJ/mol, or 2% of ωB97M-V's.", "its_parts_kJ_per_mol": {"ωB97M-V electronic energy": 648.9, "spin–orbit shift": -1.8, "PBE0-D3(BJ) zero-point energy": -6.9, "heating to 298 K": 3.5}, "PBE0-D3(BJ)_entropy_at_298_K_J_per_mol_K": 145, "ωB97M-V_Gibbs_energy_at_1_bar_kJ_per_mol": {"298 K": 600, "500 K": 571, "700 K": 543}, "D3(BJ)_dispersion's_part_of_PBE0's_value_kJ_per_mol": 2.2}, "the_broken_bond_in_PBE0-D3(BJ)": {"ligand": "F", "distances_Å": {"Zr–F": 1.884}, "bond_order": 0.86, "relaxed_force_constant_N_per_m": 416, "ligand's_intrinsic_charge_e": -0.48, "ligand's_Bader_charge_e": -0.69, "electronic_energy_to_part_the_unrelaxed_fragments_kJ_per_mol": 658, "their_relaxation_afterwards_kJ_per_mol": {"the rest": -22, "the ligand": 0}}, "ceilings_on_the_rate": {"method": "A rough ceiling, as no path was searched: the equilibrium constant, times the rate at which the two products would rejoin if every collision of hard spheres 5 Å across did so, and at most kT/h. A barrier to rejoining, a change of spin or the need to line up makes the real rate lower, perhaps by powers of ten. It's the forward rate alone, in the high-pressure limit, so a small molecule at a reactor's pressure can be far slower, and a surface far faster. The rates aren't checked against measurements, and an error of 10 kJ/mol changes one 8-fold at 300 °C. The methods share their entropies, whose error can be tenfold too, and isn't in the spread.", "200 °C": {"log10_of_the_rate_per_s": {"ωB97M-V": -53.5, "PBE0-D3(BJ)": -52.2, "r²SCAN-D4": -53.7, "ωB97M(2)": -53.3, "CCSD(T)": -53.3}, "spread_across_methods_in_powers_of_ten": 1.5, "in_ωB97M-V": {"set_by": "the products' parting", "ΔH_kJ_per_mol": 644, "log10_of_the_prefactor_of_exp(−ΔH/RT)_per_s": 17.6}}, "300 °C": {"log10_of_the_rate_per_s": {"ωB97M-V": -41.2, "PBE0-D3(BJ)": -40.1, "r²SCAN-D4": -41.3, "ωB97M(2)": -41.0, "CCSD(T)": -41.0}, "spread_across_methods_in_powers_of_ten": 1.3, "in_ωB97M-V": {"set_by": "the products' parting", "ΔH_kJ_per_mol": 644, "log10_of_the_prefactor_of_exp(−ΔH/RT)_per_s": 17.5}}, "400 °C": {"log10_of_the_rate_per_s": {"ωB97M-V": -32.5, "PBE0-D3(BJ)": -31.6, "r²SCAN-D4": -32.6, "ωB97M(2)": -32.3, "CCSD(T)": -32.4}, "spread_across_methods_in_powers_of_ten": 1.1, "in_ωB97M-V": {"set_by": "the products' parting", "ΔH_kJ_per_mol": 644, "log10_of_the_prefactor_of_exp(−ΔH/RT)_per_s": 17.4}}}, "species": [{"species": "ZrF3Cl", "name": "chlorotrifluorozirconium", "formula": "ClF3Zr", "spin": "singlet", "starts_relaxed": {"by the learned potential": 16, "by DFT, until clearly higher": 3}, "in_PBE0-D3(BJ)": {"bonds_to_the_centre": [{"ligand": "F", "count": 3, "distances_Å": {"Zr–F": 1.884}, "bond_order": 0.86, "relaxed_force_constant_N_per_m": 416, "ligand's_intrinsic_charge_e": -0.48}, {"ligand": "Cl", "count": 1, "distances_Å": {"Zr–Cl": 2.342}, "bond_order": 0.98, "relaxed_force_constant_N_per_m": 240, "ligand's_intrinsic_charge_e": -0.39}], "angles_degrees": {"Cl–Zr–F": [110], "F–Zr–F": [109]}, "centre's_charge_e": {"intrinsic": 1.82, "Bader": 2.69}, "dipole_moment_D": 0.15, "highest_filled_level_eV": -9.97, "orbital_gap_eV": 8.23, "zero_point_energy_kJ_per_mol": 19.3, "entropy_at_298_K_J_per_mol_K": 345, "strongest_harmonic_infrared_bands_[cm⁻¹,km/mol]": [[128, 11], [168, 39], [412, 93], [683, 478]], "atoms_Å": "Zr 0.000 0.000 0.000; F 1.381 -1.030 -0.763; F 0.586 1.783 0.172; F -0.402 -0.682 1.710; Cl -1.904 -0.087 -1.361"}}, {"species": "ZrF2Cl", "name": "chlorodifluorozirconium", "formula": "ClF2Zr", "spin": "doublet", "⟨S²⟩_in_ωB97M-V": 0.751, "starts_relaxed": {"by the learned potential": 16, "by DFT, until clearly higher": 5}, "in_PBE0-D3(BJ)": {"bonds_to_the_centre": [{"ligand": "F", "count": 2, "distances_Å": {"Zr–F": 1.893}, "bond_order": 0.86, "relaxed_force_constant_N_per_m": 395, "ligand's_intrinsic_charge_e": -0.49}, {"ligand": "Cl", "count": 1, "distances_Å": {"Zr–Cl": 2.345}, "bond_order": 0.98, "relaxed_force_constant_N_per_m": 228, "ligand's_intrinsic_charge_e": -0.41}], "angles_degrees": {"Cl–Zr–F": [120], "F–Zr–F": [119]}, "centre's_charge_e": {"intrinsic": 1.39, "Bader": 2.1}, "centre's_intrinsic_spin_population": 1.03, "dipole_moment_D": 0.34, "highest_filled_level_eV": -6.04, "orbital_gap_eV": 3.64, "zero_point_energy_kJ_per_mol": 12.3, "entropy_at_298_K_J_per_mol_K": 331, "strongest_harmonic_infrared_bands_[cm⁻¹,km/mol]": [[115, 5], [157, 6], [397, 64], [656, 112], [673, 194]], "atoms_Å": "Zr 0.000 0.000 0.000; F 0.865 -1.107 -1.269; F -0.012 1.875 -0.260; Cl -1.046 -0.945 1.874"}}, {"species": "F", "name": "fluorine atom", "formula": "F", "smiles": "[F]", "spin": "doublet", "⟨S²⟩_in_ωB97M-V": 0.752}], "run_times": ["search over shapes, conformers and spins, with the learned potential OrbMol-v2, 2 runs (4 to 5 atoms): 16 to 24 s each on 4 vCPUs (AMD EPYC).", "PBE0-D3(BJ) relaxations and vibrations, in the DFT code, 3 runs (1 to 5 atoms): 4 to 577 s each on 4 vCPUs (AMD EPYC).", "single points in four functionals, with PBE0's charges and bond orders, in the DFT code, 3 runs (1 to 5 atoms): 3 to 80 s each on 4 vCPUs (AMD EPYC).", "PBE0 single points without and with spin–orbit coupling, in the DFT code, 3 runs (2 to 5 atoms): 3 to 40 s each on 4 vCPUs (AMD EPYC).", "CCSD(T) in a triple-zeta basis, and MP2 in a quadruple-zeta one, in the DFT code, 2 runs (4 to 5 atoms): 39 to 103 s each on 8 vCPUs (AMD EPYC).", "CCSD(T) in a triple-zeta basis, and MP2 in a quadruple-zeta one, in the DFT code (1 atoms): 4 s on 4 vCPUs (AMD EPYC).", "PBE0-D3(BJ) single points of the two unrelaxed fragments, in the DFT code (4 atoms): 12 s on 4 vCPUs (AMD EPYC)."]}